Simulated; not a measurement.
{"formula": "K2GeSi3O9", "space_group": "P6_3/m", "property": "relaxed structure and formation energy", "method": {"name": "r²SCAN", "program": "dft", "known_error": "On oxides and halides in our tests, it missed measured formation enthalpies by 0.07 eV per atom and volumes by 1% on average. Its competing phases and elements may have used any of our builds. Put on one zero, their energies agreed within 0.13 meV per atom in nine of ten, but about one magnetic run in fifty ended in another state."}, "notes": ["A learned potential took the relaxation's first steps, and DFT finished it. No distortion of lower symmetry was looked for, except any that an order of spins or orbitals brings, so the crystal may be unstable against one.", "The hull is built from a list of measured and predicted phases of these elements, in the same method. Most of those were relaxed by a learned potential and then loosely by DFT, which in a few left the potential's cell as it was.", "A label such as O1 counts that element's sites, in the structure's order.", "Our list of phases has no other structure of this formula, so none was compared.", "The gap in r²SCAN is typically 20 to 30% too narrow, by our tests."], "values": {"formation_energy_eV_per_atom": -2.656, "energy_above_hull_meV_per_atom": 0, "cohesive_energy_eV_per_atom": 5.67, "band_gap_eV": 5.18, "gap_is_direct": false, "least_direct_gap_eV": 5.49, "density_g_per_cm3": 3.33, "volume_Å3_per_atom": 12.61, "magnetic_order": "none", "dimensions_of_bonding": 3, "is_polar": false, "nearest_neighbours_Å": {"Si–O": 1.6, "Ge–O": 1.88, "K–O": 2.77}, "neighbours": {"K": "12 O at 2.77 to 3.35 Å", "Ge": "6 O at 1.88 Å [GeO₆ octahedron]", "Si": "4 O (2 at 1.60, 1 at 1.64 and 1 at 1.66 Å) [SiO₄ tetrahedron, angles 104 to 118°]", "O1": "2 Si at 1.64 and 1.66 Å (134° apart) and 4 K (2 at 3.06 and 2 at 3.35 Å)", "O2": "1 Si at 1.60 Å, 1 Ge at 1.88 Å (Si–O–Ge 140°) and 2 K at 2.77 and 3.03 Å"}, "shortest_distances_of_other_pairs_Å": {"Si–Si": 3.04, "Ge–Si": 3.27, "K–Si": 3.46, "K–K": 3.76, "K–Ge": 3.91}, "lowest_mixture_of_other_formulas": [{"formula": "K2GeSi6O15", "space_group": "Cc", "share_of_atoms": 0.533, "formation_energy_eV_per_atom": -2.796, "structure_is_from": "the Materials Project"}, {"formula": "K2Si2O5", "space_group": "P2_1/c", "share_of_atoms": 0.3, "formation_energy_eV_per_atom": -2.738, "structure_is_by_analogy": true}, {"formula": "K2Ge4O9", "space_group": "P-3c1", "share_of_atoms": 0.167, "formation_energy_eV_per_atom": -1.929}], "energy_above_that_mixture_meV_per_atom": -22}, "structure": {"cell": {"a": 6.701, "c": 9.73}, "sites": [["K", "4f", "1/3", "2/3", 0.0567], ["Ge", "2b", 0, 0, 0], ["Si", "6h", 0.371, 0.1292, 0.25], ["O", "6h", 0.4887, 0.4112, 0.25], ["O", "12i", 0.018, 0.7779, 0.6088]], "relaxed_in": "r²SCAN", "before_relaxation": {"source": "a guess, made by putting other elements into another crystal's structure, and relaxing or resizing it with learned potentials", "space_group": "P6_3/m", "cell": {"a": 6.705, "c": 9.715}, "sites": [["K", "4f", "1/3", "2/3", 0.0574], ["Ge", "2b", 0, 0, 0], ["Si", "6h", 0.371, 0.13, 0.25], ["O", "6h", 0.4892, 0.4117, 0.25], ["O", "12i", 0.0177, 0.7778, 0.6088]]}}, "notes_on_the_results": {"notes": ["Through its 6 O, Ge shares corners with 6 Si. Through its 4 O, Si shares corners with 2 Ge and 2 Si (Si–O–Si 134°). That count leaves out K.", "The formation energy is relative to bcc K, diamond Ge, diamond Si and O₂ molecules.", "The K₂Si₂O₅ in the mixture lies 4 meV per atom below a measured form, which is in space group Cc (COD 2003026).", "The relaxed crystal is itself among the listed phases, one built by analogy with a form of K₂SnSi₃O₉.", "No moments survive from a start with parallel spins.", "The band gap is indirect, from M to Γ. The least direct gap lies at Γ."]}, "run_times": {"relaxation_and_ground_state": ["The learned potential PET-MAD, first guess at the structure, which DFT may not use (30 atoms): 22 s on 4 vCPUs (AMD EPYC).", "r²SCAN single point, 2 runs (30 atoms): 6 s (48 k-points, spin-polarised) and 7 s (144 k-points) on 16 vCPUs (AMD EPYC).", "r²SCAN relaxation (30 atoms, 48 k-points, 5 steps): 5 s on 16 vCPUs (AMD EPYC).", "r²SCAN single point with band energies (30 atoms, 48 k-points, bands at 38 k-points): 23 s on 16 vCPUs (Intel Xeon).", "r²SCAN single point with band energies (30 atoms, 48 k-points, bands at 10 k-points): 29 s on 4 vCPUs (Intel Xeon).", "Together these used 14 vCPU-minutes."]}}